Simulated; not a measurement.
{"formula": "K2HgPo", "space_group": "Fm-3m", "property": "Bader charges", "method": {"name": "r²SCAN+rVV10, with Bader's analysis of the density", "program": "our DFT code", "known_error": "In our tests on over 100 crystals, our DFT code's and VASP's mean charges of an element differed by 0.01 e in the median, and by about 0.3 e at most, in perchlorates, where our DFT code's match a calculation with all the electrons."}, "notes": ["A Bader charge is not an oxidation state: in a salt it's usually smaller, and in an alloy it also counts how the atoms share the space.", "Our own script averages the atoms' charges, and gives any maximum of the density on a bond between two like atoms of a non-metal or metalloid to those atoms.", "The values leave out spin–orbit coupling.", "The remaining notes are on the crystal's structure and ground state.", "Nearly all the compounds of Po from which the hull is built are copies of like elements' compounds, so a missing competing phase is likelier than usual.", "Without spin–orbit coupling, the gap in r²SCAN+rVV10 of a compound of Pb, Bi or Po can be far wider than the real one, as it is in PbTe and Bi₂Te₃.", "With spin–orbit coupling a gap in r²SCAN+rVV10 is usually too narrow, so it needn't be nearer the real one than the gap without."], "values": {"mean_charges_e": {"K": 0.76, "Hg": -0.26, "Po": -1.26}, "mean_basin_volumes_Å3": {"K": 22.1, "Hg": 41.4, "Po": 58.4}}, "structure": {"cell": {"a": 8.321}, "sites": [["K", "8c", 0.25, 0.25, 0.25], ["Hg", "4a", 0, 0, 0], ["Po", "4b", 0.5, 0.5, 0.5]], "relaxed_in": "r²SCAN+rVV10", "starting_structure": "a guess, made by putting other elements into another crystal's structure, with its cell estimated from like compounds, by learned potentials and a fit to DFT's volumes"}, "ground_state": {"method": "r²SCAN+rVV10", "program": "our DFT code", "energy_above_hull_meV_per_atom": 0, "magnetic_order": "none"}, "run_times": {"this_property": ["Our DFT code, r²SCAN+rVV10 single point with Bader charges (4 atoms, 7×7×7 k-mesh): 10 s on 4 vCPUs (Intel Xeon)."]}}